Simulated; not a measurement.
{"material": "amorphous SiO₂/largely crystalline HfO₂ with an oxide layer of 75% Gd and 25% B", "family": "dipole layers between amorphous silica and largely crystalline hafnia", "design": {"dopant": "B", "codopant": "Gd", "share": 75}, "added_cations_1e14_per_cm2": {"B": 1.81, "Gd": 5.44}, "method": "Learned potentials made this structure. NEP89 quenched the two films, and PET-MAD relaxed them, and then, with every mass set to 25 u, melted the middle of the stack at 5000 K, held it at 3200 K for 4.5 ps, cooled it to 1400 K in 9 ps and then to 100 K, and relaxed it. r²SCAN in VASP at 420 eV (PAW, Γ point, dipole correction) then relaxed it for up to 12 steps, towards 0.12 eV/Å. Atoms tagged 0 stayed where the potentials put them, and those tagged 2 moved as one body. A threshold shift is the vacuum step of a blank, which is the same stack with a layer of HfO₂, less this stack's. The learned potential is poor for open 4f shells, so it melted Y in place of Gd, and only the DFT relaxation tells the two apart. There Gd is trivalent, with its 4f electrons held in the core, so their levels are left out of the gap. Our DFT code has no PAW file of Eu, Gd or Yb with 4f in the core, so VASP calculated these cells. The undoped ones are our DFT code's.", "check_against_measurements": "This method missed its check: for six elements, differences between mean shifts were 0.32 V off, where 0.25 was allowed and predicting no change gives 0.44. That supports a large change's direction, and not its size. The other quantities are unchecked. No measured shift was compared for B. Measured with Gd alone, in other stacks: about −0.35 V from a cap of unknown dose, though +0.11 V without the gate's silicon overlayer (Caraveo-Frescas et al., Applied Physics Letters, 2012).", "limits": "There is no silicon channel, gate metal or fixed charge, and the layer was put at the interface by hand. The potentials have no explicit long-range electrostatics. PET-MAD's energies favour large dipoles more than r²SCAN's do, so it probably exaggerates differences between layers. The slab's free faces can set its gap. The melt's height is fixed by an assumed volume for each oxide, which the added thickness mostly repeats.", "note": "This is one small glass. Its step scatters from glass to glass by 0.6 to 1.2 V, depending on the layer, so only the mean of many is a prediction. A state's shares are of its weight inside VASP's PAW spheres, and another division would give other shares.", "zero_of_the_shifts": "The blank only adds HfO₂ to HfO₂, which should shift nothing, yet its vacuum step lies 0.26 ± 0.05 V from that of the stack with no layer, for an unknown cause. So the zero of these shifts is unsure by about that much, and those from the blank were mostly more negative than the measured ones.", "threshold_shift_of_all_cells_V": {"mean": -0.361, "standard_error": 0.087, "cells": 128, "mean_from_the_stack_with_no_layer": -0.096}, "r2SCAN": {"vacuum_step_hafnia_less_silica_eV": -0.204, "slab_gap_eV": 4.166, "highest_filled_state_shares": {"Si": 0.0, "O": 0.87, "Hf": 0.07, "Gd": 0.06, "B": 0.0}, "lowest_empty_state_shares": {"Si": 0.14, "O": 0.31, "Hf": 0.48, "Gd": 0.07, "B": 0.0}, "threshold_shift_V": -1.648, "largest_force_left_eV_per_angstrom": 0.305, "dopants": {"B": {"effective_coordination_number": 2.9, "oxygen_bond_angstrom": 1.37, "share_of_its_oxygens_on_Si": 0.33, "share_of_its_oxygens_on_Hf": 0.33}, "Gd": {"effective_coordination_number": 5.44, "oxygen_bond_angstrom": 2.3, "share_of_its_oxygens_on_Si": 0.31, "share_of_its_oxygens_on_Hf": 0.73}}, "Si_O_Si_bridges": 43, "oxygens_on_one_Si": 10, "O_O_bonds": 0}, "structure_from_the_learned_potentials": {"cell_angstrom": [10.5, 10.5, 29.0], "elements": "Si Si Si O O O O O Si O O O O O O O O O Si O Si O O O Si O O O O O Si O Si O O Si Si O Si Si Si O O O Si O O O Si O O Si O Si Si O O O O O O O O Si O O O Si Si O Si Si Hf O O Hf Hf O Hf O O O O O O Hf O Hf O Hf Hf O O Hf Hf O O O O Hf O O Hf O O O O Hf Hf Hf O Hf O O O O O Hf O O O O O Hf O Hf Hf O Hf O O O Hf O Hf O O O O O Hf O O O O Gd O O Gd Gd O O O Gd O Gd O O Gd O O B O B", "tags": "10100011001001011011010010101011010110001111011001101101000110010101100012212221222112122222121212221112112111221111212111212122111122222121112111111111111111111111", "positions_angstrom": [[4.658, 8.494, 11.348], [5.356, 6.507, 5.801], [5.46, 1.734, 9.198], [4.18, 5.397, 5.64], [1.628, 4.806, 5.568], [1.114, 8.47, 7.735], [4.359, 2.51, 10.178], [4.378, 4.643, 12.823], [8.049, 5.33, 6.012], [6.78, 2.412, 8.465], [9.894, 1.688, 13.323], [6.089, 2.103, 5.949], [2.906, 4.525, 7.864], [2.287, 3.447, 11.755], [0.042, 10.028, 5.936], [7.912, 3.291, 11.244], [4.789, 7.067, 12.1], [6.75, 5.894, 5.207], [3.012, 5.575, 9.099], [5.648, 9.536, 12.108], [1.043, 8.726, 6.143], [5.196, 8.222, 9.814], [2.514, 9.02, 5.583], [9.442, 9.755, 8.269], [0.291, 1.987, 9.325], [4.476, 9.098, 7.487], [3.069, 8.894, 11.541], [7.927, 3.803, 6.521], [0.511, 10.027, 12.393], [8.487, 1.21, 6.718], [9.059, 3.94, 10.338], [1.786, 2.554, 9.506], [0.017, 8.71, 8.893], [10.23, 4.332, 11.439], [3.513, 2.834, 5.927], [2.843, 2.284, 10.69], [9.765, 0.651, 12.125], [0.571, 7.324, 5.482], [4.574, 1.642, 6.3], [4.758, 7.742, 8.321], [6.758, 5.845, 17.008], [10.25, 1.224, 10.638], [6.159, 0.715, 10.248], [5.958, 1.816, 15.794], [0.358, 5.767, 5.921], [9.684, 3.136, 9.124], [0.976, 9.331, 10.034], [5.62, 6.753, 7.383], [9.351, 6.058, 8.447], [1.67, 5.502, 10.052], [8.59, 5.27, 9.618], [4.083, 9.208, 5.906], [4.202, 5.292, 10.167], [1.313, 4.77, 11.442], [9.804, 0.37, 7.14], [9.754, 7.379, 9.299], [4.896, 7.964, 5.182], [0.142, 5.61, 7.542], [4.504, 1.344, 7.905], [8.207, 0.12, 11.91], [1.378, 5.508, 12.87], [0.369, 1.413, 7.845], [4.37, 0.25, 5.482], [4.915, 5.525, 11.614], [9.456, 5.36, 5.186], [1.333, 2.744, 17.038], [3.315, 7.041, 8.487], [1.761, 9.867, 11.337], [6.572, 0.411, 11.824], [8.207, 6.273, 7.333], [3.06, 4.377, 6.241], [7.349, 2.369, 6.929], [10.254, 7.444, 17.251], [9.948, 5.039, 23.762], [6.451, 7.846, 23.818], [7.989, 10.057, 19.665], [1.201, 8.997, 23.387], [9.95, 10.288, 23.763], [8.199, 3.746, 23.391], [3.741, 4.991, 15.323], [1.2, 7.527, 21.996], [1.198, 5.002, 21.804], [2.948, 5.039, 23.758], [0.751, 3.658, 14.785], [0.655, 8.181, 18.91], [2.95, 1.163, 22.288], [2.267, 0.491, 15.297], [8.202, 8.996, 23.391], [6.447, 2.596, 23.818], [6.449, 1.16, 22.293], [1.199, 3.747, 23.386], [8.197, 2.275, 22.005], [6.556, 0.912, 20.182], [2.95, 6.413, 22.288], [8.256, 5.138, 19.69], [4.708, 10.252, 21.805], [3.975, 0.224, 17.653], [2.951, 7.849, 23.813], [4.705, 5.003, 21.806], [4.7, 3.746, 23.388], [0.974, 5.827, 17.731], [2.867, 1.072, 20.124], [1.242, 5.268, 19.628], [8.2, 7.526, 22.002], [0.979, 8.344, 16.116], [7.068, 3.649, 19.038], [8.199, 4.999, 21.808], [2.636, 4.096, 14.026], [2.733, 1.976, 18.246], [2.566, 9.504, 16.592], [4.702, 7.527, 22.0], [9.947, 1.16, 22.291], [3.104, 6.249, 20.101], [9.872, 0.245, 20.067], [3.608, 7.882, 17.543], [6.409, 6.143, 20.22], [8.199, 10.25, 21.808], [7.08, 2.489, 17.314], [6.449, 5.037, 23.765], [9.941, 6.229, 20.249], [2.567, 3.764, 19.286], [9.791, 5.786, 15.78], [1.198, 10.252, 21.804], [10.419, 4.134, 16.986], [9.953, 7.848, 23.814], [4.525, 7.556, 19.264], [4.703, 8.997, 23.389], [1.197, 2.276, 21.997], [1.258, 9.82, 19.715], [7.56, 4.327, 13.361], [6.012, 9.007, 19.355], [3.987, 9.017, 15.146], [6.451, 6.41, 22.292], [4.7, 2.277, 21.999], [9.949, 6.411, 22.29], [6.45, 10.287, 23.767], [2.951, 10.289, 23.757], [8.93, 2.862, 16.511], [2.948, 2.599, 23.812], [8.121, 6.104, 17.891], [4.722, 0.161, 19.535], [3.309, 9.079, 19.849], [9.95, 2.598, 23.815], [6.654, 4.323, 16.384], [1.456, 0.253, 17.98], [9.748, 4.842, 13.889], [6.459, 5.111, 11.39], [2.567, 0.808, 11.267], [4.437, 7.002, 15.762], [0.264, 1.354, 15.34], [10.007, 4.061, 18.988], [9.28, 10.425, 16.008], [6.558, 6.864, 15.794], [4.859, 4.316, 19.579], [5.336, 5.959, 17.91], [4.53, 0.55, 14.562], [8.771, 8.982, 17.89], [7.839, 0.587, 17.858], [5.688, 3.571, 14.484], [3.702, 2.497, 14.176], [6.016, 1.416, 12.951], [8.664, 10.155, 17.13], [4.772, 2.38, 18.544], [7.265, 4.234, 12.04]]}, "structure_after_r2SCAN": {"cell_angstrom": [10.5, 10.5, 29.0], "elements": "Si Si Si O O O O O Si O O O O O O O O O Si O Si O O O Si O O O O O Si O Si O O Si Si O Si Si Si O O O Si O O O Si O O Si O Si Si O O O O O O O O Si O O O Si Si O Si Si Hf O O Hf Hf O Hf O O O O O O Hf O Hf O Hf Hf O O Hf Hf O O O O Hf O O Hf O O O O Hf Hf Hf O Hf O O O O O Hf O O O O O Hf O Hf Hf O Hf O O O Hf O Hf O O O O O Hf O O O O Gd O O Gd Gd O O O Gd O Gd O O Gd O O B O B", "tags": "10100011001001011011010010101011010110001111011001101101000110010101100012212221222112122222121212221112112111221111212111212122111122222121112111111111111111111111", "positions_angstrom": [[4.755, 8.318, 11.348], [5.356, 6.507, 5.801], [5.529, 1.632, 9.174], [4.18, 5.397, 5.64], [1.628, 4.806, 5.568], [1.114, 8.47, 7.735], [4.543, 2.373, 10.261], [4.498, 4.443, 12.718], [8.049, 5.33, 6.012], [6.78, 2.412, 8.465], [9.865, 1.576, 13.218], [6.089, 2.103, 5.949], [2.906, 4.525, 7.864], [2.355, 3.218, 11.696], [0.042, 10.028, 5.936], [8.138, 3.124, 11.097], [4.994, 6.88, 12.032], [6.75, 5.894, 5.207], [3.072, 5.547, 9.118], [5.752, 9.405, 12.066], [1.043, 8.726, 6.143], [5.248, 8.173, 9.795], [2.514, 9.02, 5.583], [9.442, 9.755, 8.269], [0.505, 1.982, 9.303], [4.476, 9.098, 7.487], [3.155, 8.692, 11.561], [7.927, 3.803, 6.521], [0.656, 10.01, 12.418], [8.487, 1.21, 6.718], [9.28, 3.954, 10.352], [2.066, 2.321, 9.39], [0.017, 8.71, 8.893], [10.358, 4.331, 11.544], [3.513, 2.834, 5.927], [3.007, 2.103, 10.674], [9.859, 0.555, 11.998], [0.571, 7.324, 5.482], [4.574, 1.642, 6.3], [4.758, 7.742, 8.321], [7.321, 5.089, 16.846], [10.417, 1.196, 10.582], [6.261, 0.495, 10.082], [6.357, 1.128, 15.621], [0.358, 5.767, 5.921], [10.099, 3.296, 9.164], [0.997, 9.225, 10.077], [5.62, 6.753, 7.383], [9.351, 6.058, 8.447], [1.815, 5.426, 10.179], [8.674, 5.231, 9.633], [4.083, 9.208, 5.906], [4.346, 5.221, 10.064], [1.483, 4.659, 11.576], [9.804, 0.37, 7.14], [9.735, 7.389, 9.282], [4.896, 7.964, 5.182], [0.142, 5.61, 7.542], [4.504, 1.344, 7.905], [8.388, -0.122, 11.653], [1.673, 5.168, 13.066], [0.369, 1.413, 7.845], [4.37, 0.25, 5.482], [5.062, 5.328, 11.529], [9.456, 5.36, 5.186], [1.864, 1.809, 16.797], [3.315, 7.041, 8.487], [1.885, 9.719, 11.335], [6.757, 0.213, 11.634], [8.207, 6.273, 7.333], [3.06, 4.377, 6.241], [7.349, 2.369, 6.929], [10.765, 6.57, 17.105], [10.495, 4.017, 23.551], [6.998, 6.824, 23.606], [8.539, 9.194, 19.424], [1.748, 7.975, 23.176], [10.497, 9.267, 23.552], [8.746, 2.725, 23.18], [4.252, 4.202, 15.285], [1.747, 6.506, 21.785], [1.745, 3.981, 21.593], [3.495, 4.018, 23.547], [1.211, 2.96, 14.682], [1.132, 7.248, 18.788], [3.497, 0.142, 22.077], [2.722, -0.316, 15.054], [8.749, 7.974, 23.18], [6.994, 1.575, 23.607], [6.996, 0.138, 22.082], [1.746, 2.726, 23.175], [8.744, 1.254, 21.794], [7.101, -0.04, 19.982], [3.497, 5.392, 22.077], [8.794, 4.195, 19.494], [5.255, 9.231, 21.594], [4.438, -0.633, 17.419], [3.498, 6.828, 23.602], [5.252, 3.982, 21.595], [5.247, 2.725, 23.177], [1.555, 4.951, 17.557], [3.359, 0.104, 19.933], [1.784, 4.376, 19.45], [8.747, 6.504, 21.791], [1.465, 7.497, 15.965], [7.621, 2.734, 18.724], [8.746, 3.978, 21.597], [2.966, 3.606, 13.953], [3.205, 1.054, 18.091], [3.043, 8.668, 16.358], [5.249, 6.506, 21.789], [10.494, 0.139, 22.08], [3.661, 5.314, 19.876], [10.404, -0.639, 19.877], [4.136, 7.065, 17.25], [6.984, 5.131, 20.033], [8.746, 9.229, 21.597], [7.706, 1.697, 16.996], [6.996, 4.016, 23.554], [10.472, 5.25, 20.055], [3.038, 2.843, 19.075], [10.238, 4.962, 15.761], [1.745, 9.231, 21.593], [11.04, 3.302, 16.814], [10.5, 6.827, 23.603], [5.015, 6.692, 18.991], [5.25, 7.975, 23.178], [1.744, 1.254, 21.786], [1.784, 8.892, 19.52], [7.625, 3.999, 13.238], [6.51, 8.114, 19.057], [4.48, 8.307, 14.89], [6.998, 5.389, 22.081], [5.247, 1.256, 21.788], [10.496, 5.39, 22.079], [6.997, 9.265, 23.556], [3.498, 9.268, 23.546], [9.494, 2.112, 16.154], [3.495, 1.578, 23.601], [8.636, 5.322, 17.806], [5.248, -0.713, 19.301], [3.817, 8.171, 19.583], [10.497, 1.577, 23.604], [7.283, 3.584, 16.157], [1.952, -0.669, 17.786], [9.835, 3.884, 13.944], [6.573, 4.848, 11.262], [2.738, 0.607, 11.2], [5.026, 6.284, 15.444], [0.751, 0.631, 15.03], [10.554, 3.147, 18.75], [9.775, 9.684, 15.728], [7.162, 6.149, 15.656], [5.367, 3.427, 19.363], [5.881, 5.145, 17.701], [4.864, -0.089, 14.361], [9.34, 8.196, 17.622], [8.412, -0.192, 17.635], [5.977, 2.931, 14.361], [3.939, 1.924, 13.847], [6.355, 1.252, 12.764], [9.215, 9.378, 16.878], [5.229, 1.394, 18.492], [7.385, 3.983, 11.917]]}, "run_times": ["melt and quench of 2 cells with the learned potential PET-MAD, 64 runs (164 atoms): 2,567 to 9,556 s each on 4 vCPUs (AMD EPYC, Intel Xeon).", "r²SCAN relaxation in VASP, 128 runs (164 atoms): 756 to 5,720 s each on 16 vCPUs (AMD EPYC, Intel Xeon).", "HSE06 single point in VASP, 4 runs (164 atoms): 1,456 to 2,248 s each on 16 vCPUs (AMD EPYC, Intel Xeon)."]}